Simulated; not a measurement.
{"formula": "BaYTe2F", "space_group": "P4/mmm", "property": "orbital make-up of the electronic states", "method": {"name": "r²SCAN+rVV10, with Löwdin's projections of the states", "program": "our DFT code", "known_error": "In our tests on 61 crystals, our DFT code and VASP agreed within 0.05 eV on a centre and 1 point on a share nine times in ten, but another choice of orbitals often changes a share by 10 to 60% of itself, and typically moves a centre by 0.1 eV, or by 0.3 for an early metal's d and 0.7 for a metal's p."}, "notes": ["Our DFT code projects the states on free atoms' orbitals, made orthogonal by Löwdin's method, and our own script averages over energy, so counts and shares are approximate.", "A shell's centre is the mean energy of the middle 80% of its filled states, over all its element's atoms, and its marks are the means around their 10% and 90% points. Its count includes its share of the bonds, so a formally empty shell has one too.", "What a shell has below the lowest energy that is counted, as in the 2s bands of N, O and F, is left out, so its count can be short.", "Energies are from the valence-band top, and states are counted down to −12 eV, or −17 for Ba 5p and Te 5s. A shell may have gaps between its marks, so its centre is a mean and needn't be a level. Weight in a distant band can pull a mark far out, and the centre too.", "The shares of the highest filled and the lowest empty state are means over any states that are degenerate with them. Those within 0.3 eV can differ, since a flatter band nearby can outweigh that state.", "The rest of the states lies in shells that aren't named, such as most elements' outer s, or in no orbital, as between the atoms. Most metals' empty p shells aren't projected on, so their neighbours' counts and shares take in part of that weight.", "The empty d shell of Ba is projected on for the shares, and not for the counts.", "The d shells of Ba and Y are wide enough to take in part of the neighbours' states, so their weight in the filled states can be too high.", "These states are calculated without spin–orbit coupling, which would split Ba 5p and Te 5p.", "The remaining notes are on the crystal's structure and ground state.", "Without spin–orbit coupling, a narrow gap in r²SCAN+rVV10 of a compound of Sb, Te, Hg or Tl can be too wide as well as too narrow."], "structure": {"cell": {"a": 6, "c": 4.368}, "sites": [["Ba", "1a", 0, 0, 0], ["Y", "1d", 0.5, 0.5, 0.5], ["Te", "2e", 0, 0.5, 0.5], ["F", "1c", 0.5, 0.5, 0]], "relaxed_in": "r²SCAN+rVV10", "starting_structure": "a calculated one from the Alexandria database"}, "values": {"filled_shells": {"Ba 5p": {"electrons_per_atom": 6.0, "centre_eV": -13.58, "lower_mark_eV": -13.8, "upper_mark_eV": -13.5}, "Y 4d": {"electrons_per_atom": 1.6, "centre_eV": -3.75, "lower_mark_eV": -9.3, "upper_mark_eV": -1.1}, "Te 5s": {"electrons_per_atom": 1.8, "centre_eV": -10.27, "lower_mark_eV": -10.6, "upper_mark_eV": -10.1}, "Te 5p": {"electrons_per_atom": 5.0, "centre_eV": -1.81, "lower_mark_eV": -3.0, "upper_mark_eV": -0.8}, "F 2p": {"electrons_per_atom": 5.6, "centre_eV": -5.98, "lower_mark_eV": -7.0, "upper_mark_eV": -5.7}}, "shares_within_0.3_eV_of_the_valence_band_top_percent": {"Te 5p": 93, "Ba 5d": 4, "Y 4d": 2, "the rest": 1}, "shares_within_0.3_eV_of_the_conduction_band_bottom_percent": {"Y 4d": 62, "Ba 5d": 29, "Te 5p": 4, "the rest": 5}, "shares_of_the_highest_filled_state_percent": {"Te 5p": 99, "the rest": 1}, "shares_of_the_lowest_empty_state_percent": {"Y 4d": 67, "Ba 5d": 30, "the rest": 4}}, "ground_state": {"method": "r²SCAN+rVV10", "program": "our DFT code", "energy_above_hull_meV_per_atom": 82, "magnetic_order": "none"}, "notes_on_the_results": {"notes": ["The highest energy at which Ba 5p holds most of the states is −13.46 eV, and the next band begins 2.55 eV above that."]}, "run_times": {"this_property": ["Our DFT code, r²SCAN+rVV10 single point with density of states, 2 runs (5 atoms, 150 k-points, 1,300-point k-mesh for the density of states): 8 to 12 s each on 16 vCPUs (AMD EPYC).", "Of these, the runs added for the analysis of the shells (methods run: r²SCAN+rVV10) used 3.2 vCPU-minutes.", "Of these, the runs added for the analysis of the band edges (methods run: r²SCAN+rVV10) used 2.1 vCPU-minutes.", "A calculation may also rest on runs that weren't added for it."]}}